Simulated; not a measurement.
{"formula": "Hf6MnAs2", "space_group": "P-62m", "property": "magnetic moments under pressure", "method": {"name": "r²SCAN, from cells of slightly less and more volume with the shape and atoms relaxed, at 0 K", "program": "dft", "known_error": "In our tests of r²SCAN on three strongly magnetic metals, the net moment's fall with pressure was within 12% of the measured one in two of them, but three times too small in YFe₂, and in 29 crystals whose d ln m/d ln V was 1 or more, another meta-GGA found no magnetic order in half, and typically differed by a factor of two in the rest."}, "notes": ["The values leave out spin–orbit coupling.", "The remaining notes are on the crystal's structure and ground state.", "r²SCAN can give a metal moments that are too large, or that the real one lacks, and can choose the wrong order."], "caution": "The crystal's structure or ground state is in some doubt; see the notes after the results.", "structure": {"cell": {"a": 7.389, "c": 3.616}, "sites": [["Hf", "3f", 0.4087, 0, 0], ["Hf", "3g", 0.751, 0, 0.5], ["Mn", "1a", 0, 0, 0], ["As", "2d", "1/3", "2/3", 0.5]], "relaxed_in": "r²SCAN", "starting_structure": "a calculated one from the Open Quantum Materials Database"}, "values": {"log_moment_slope_with_log_volume": 2.56, "hydrostatic_bulk_modulus_GPa": 128}, "ground_state": {"method": "r²SCAN", "program": "dft", "energy_above_hull_meV_per_atom": 43, "magnetic_order": "antiferromagnetic"}, "notes_on_the_results": {"notes": ["With 2% less and more volume (steps of 0.02 in ln V), and the shape and atoms relaxed, in the same magnetic order, the pressure changes by +2.65 and −2.45 GPa, which is a bulk modulus of 128 GPa. Each 1% of volume changes a by 0.23% and c by 0.53%.", "The integral of the spin density's size, which is 0.39 μB per atom, changes by −5.32% when squeezed and by +4.90% when stretched, so d ln m/d ln V is 2.56.", "The remaining notes are on the crystal's structure and ground state.", "In its magnetic order, a distortion shifts atoms by up to 0.01 Å, which is averaged out in the structure that is given."]}, "run_times": {"this_property": ["r²SCAN relaxation in a fixed cell, 8 runs (18 atoms, 264 k-points, spin-polarised): from 89 s to 3.3 min (both of those: 3 steps) on 16 vCPUs, summing to 20 min."]}}